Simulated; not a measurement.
{"formula": "SnSiSe3", "space_group": "P2_1/c", "property": "point defect", "of": {"defect": "Se on Sn's site"}, "method": {"name": "HSE06 supercell at one k-point, with the atoms held where r²SCAN+rVV10 left them after a search in PBEsol, and corrected for its size", "program": "VASP 6.6.1, with our DFT code for the band gap and the permittivities, and pydefect 0.10.1 for the correction"}, "notes": ["Charges from +2 to −2 were calculated, in a supercell of 60 atoms whose images lie 10.9 Å apart. There, at one mean-value k-point, away from Γ, VASP relaxed 22 defect structures with PBEsol, and then, with r²SCAN+rVV10, the best at each charge that the defect held. A relaxation stops, often at its first step in the second functional, once it is predicted to gain under 4 meV more in the first or 8 meV in the second, and that gain is counted. One that runs out of steps may have up to 50 meV left. The size correction (after Kumagai and Oba) uses a static permittivity of 9 to 29 by axis.", "The remaining notes are on the crystal's structure and ground state.", "The gap in r²SCAN+rVV10 is typically 20 to 30% too narrow, by our tests."], "caution": "Some of these results are doubtful; see the notes after them.", "values": {"host_band_gap_eV": 2.21, "stable_charges": null, "transition_levels": [{"charges": "+2/+1", "above_valence_band_eV": null, "below_conduction_band_eV": null}, {"charges": "+1/0", "above_valence_band_eV": null, "below_conduction_band_eV": null}, {"charges": "0/-2", "above_valence_band_eV": null, "below_conduction_band_eV": null}]}, "structure": {"cell": {"a": 7.502, "b": 10.893, "c": 7.007, "beta": 105.83}, "sites": [["Sn", "4e", 0.1307, 0.0617, 0.2821], ["Si", "4e", 0.3125, 0.7151, 0.4887], ["Se", "4e", 0.0481, 0.6756, 0.9072], ["Se", "4e", 0.23, 0.5156, 0.4224], ["Se", "4e", 0.5102, 0.7237, 0.8065]], "relaxed_in": "r²SCAN+rVV10", "starting_structure": "a calculated one from the Alexandria database"}, "ground_state": {"method": "r²SCAN+rVV10", "program": "our DFT code", "energy_above_hull_meV_per_atom": 10, "magnetic_order": "none"}, "notes_on_the_results": {"notes": ["VASP then ran HSE06 on four of the defect's structures and on the perfect cell, with the atoms held. Those are the states that were stable in r²SCAN or might become so, and the hybrid hasn't tested any other charge. The valence-band top is the perfect cell's highest level, moved by r²SCAN's step from its k-point to the true top, and the gap of 2.2 eV is HSE06's by our DFT code. These values leave out spin–orbit coupling, which narrows the ground state's gap by 0.04 eV.", "A carrier is widely spread in the hybrid. In so small a cell its exchange with itself and the size correction then make its level too deep, so that isn't settled.", "As the Fermi level rises through the gap, the defect's charge seems to go from +2 to +1, then 0, then −2. (+2/+1) isn't settled, and came out 0.17 eV above the valence-band top and 2.04 eV below the conduction-band bottom. (+1/0) isn't settled, and came out 0.22 eV above the valence-band top and 1.99 eV below the conduction-band bottom. (0/−2) isn't settled: at a charge of −1, the search for a trapped hole found only one that has at most a quarter of its orbital on any one atom, and whose depth this method can't give. Such a carrier can still be a small polaron that one atom shares with its neighbours. By r²SCAN or r²SCAN+rVV10, with the self-interaction taken out, most that we examined had over two thirds of their orbital on seven atoms. Whatever that state's energy, the charges 0 and −2 cross 1.10 eV above the valence-band top and 1.11 eV below the conduction-band bottom. The charge of 0 may not be stable at all, since the state at a charge of −1 may lie lower.", "Counting from the valence-band top, the study from r²SCAN+rVV10's energies, in the same gap, has (+2/0) at 0.15 eV; (0/−2) unsettled at 0.91 eV.", "At a charge of +2, it has 3 Se at 2.37 to 3.21 Å, where Sn had 5 Se at 2.74 to 3.28 Å (of which 2 Se are now 3.60 to 3.71 Å away), and lies 0.8 Å off the site. At a charge of +1, with one unpaired electron and 64% of the atoms' spin on two Se and one Sn, it has 3 Se at 2.39 to 3.28 Å, where Sn had 5 Se at 2.74 to 3.28 Å (of which 2 Se are now 3.54 to 3.59 Å away), and lies 0.8 Å off the site. At a charge of 0, it has 3 Se at 2.38 to 3.32 Å, where Sn had 5 Se at 2.74 to 3.28 Å (of which 2 Se are now 3.65 to 3.73 Å away), and lies 1.0 Å off the site. At a charge of −2, it has 2 Se at 2.59 to 2.76 Å and 1 Sn at 2.76 Å, where Sn had 5 Se at 2.74 to 3.28 Å (of which 5 Se are now 3.80 to 5.51 Å away), and lies 2.7 Å off the site.", "At a charge of +1 a carrier has a wide orbital, which in so small a cell gains up to 0.08 eV too much by exchange with itself, so it may be bound that much less.", "That near the valence-band top, and at so high a charge, (+2/+1) may not lie in the gap at all, given the error of the correction for the cell's size.", "At a charge of −2 it has moved so far that it is really an interstitial beside a vacancy. Only the nearest neighbours are listed, so longer bonds may be left out."], "on_the_method": {"known_error": "This sort of defect wasn't checked systematically, but donors' levels deeper than 0.1 eV were 0.3 eV from measured ones on average, and anion vacancies' 0.5 eV."}}, "run_times": {"this_property": ["Our DFT code, r²SCAN single point (20 atoms, 20 k-points): 14 s on 4 vCPUs (AMD EPYC).", "Our DFT code, r²SCAN single point (20 atoms, 90 k-points): 15 s on 16 vCPUs (AMD EPYC).", "Our DFT code, r²SCAN single point with band energies, 6 runs (20 atoms): from 10 s (20 k-points, bands at 15 k-points) to 21 s (20 k-points, bands at 62 k-points) on 16 vCPUs, summing to 86 s.", "Our DFT code, r²SCAN single point with band energies (20 atoms, 20 k-points, bands at 4 k-points): 18 s on 4 vCPUs (AMD EPYC).", "Our DFT code, HSE06 single point with band energies (20 atoms, 20 k-points, bands at 4 k-points): 3.2 min on 32 vCPUs (Intel Xeon).", "Our DFT code, r²SCAN DFPT Γ-point phonons, permittivity and Born charges with their ground state (20 atoms, 36 k-points, further k-points of its own for the field's response): 4.3 min on 16 vCPUs (Intel Xeon).", "pydefect, finite-size charge corrections, 30 runs: 2 to 5 s each on 4 vCPUs, summing to 65 s.", "Its runs, timed or not, include those on the perfect crystal, and the semilocal search for the defect's structures."]}}